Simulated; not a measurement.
{"formula": "Ti2GeSi", "space_group": "P2_1/m", "property": "vacancy", "of": {"defect": "Ti vacancy", "site": ["Ti", "2e", 0.3637, 0.25, 0.6872], "charge": 0}, "method": {"name": "r²SCAN supercell, relaxed in a fixed cell", "program": "dft", "known_error": "In 25 pure metals the vacancy's energy was 0.3 eV from the measured one on average and up to 1.1 eV off; no alloy or metallic compound was checked, and of magnetic compounds only two oxides, whose O vacancies were 0.3 and 0.9 eV too high."}, "notes": ["It is in a supercell of 64 atoms that repeats every 10.1 Å.", "In the compound the chemical potential of Ti is at most its element's, and wherever it is lower, the vacancy costs less by as much.", "An element's sites are numbered in the order in which the structure lists them."], "structure": {"cell": {"a": 5.04, "b": 3.675, "c": 6.623, "beta": 90.23}, "sites": [["Ti", "2e", 0.126, 0.25, 0.1672], ["Ti", "2e", 0.3637, 0.25, 0.6872], ["Ge", "2e", 0.8379, 0.25, 0.5505], ["Si", "2e", 0.6421, 0.25, 0.043]], "relaxed_in": "r²SCAN", "starting_structure": "an ordered model of a disordered alloy, made by putting other elements into a structure from the Materials Project or the Crystallography Open Database and relaxing it with the learned potential PET-OMat"}, "values": {"formation_energy_with_its_atom_put_in_its_element_eV": 2.76, "the_same_with_no_atom_moved_eV": 3.07, "element_as": "ω-Ti (space group P6/mmm, lower in r²SCAN than its usual form)", "change_of_net_moment_muB": 0.0}, "ground_state": {"method": "r²SCAN", "program": "dft", "energy_above_hull_meV_per_atom": 15, "magnetic_order": "none"}, "notes_on_the_results": {"notes": ["Of the sites that DFT relaxed, the cheapest is Ti2.", "Relaxing moves the nearest atoms: 4 Ge by 0.03 to 0.24 Å inwards; 3 Si by 0.07 Å inwards on average.", "A learned potential (PET-OMat) gave DFT its first guesses, and found no other low minimum by pushing the atoms around this vacancy. Also relaxed: Ti1, 0.40 eV higher (its largest move is Ge's 0.14 Å). That comparison is only on the relaxation's coarser k-points."]}, "run_times": {"this_property": ["The learned potential PET-OMat, relaxations of a supercell with a vacancy (63 atoms, 2 defect positions): 37 s on 16 vCPUs (Intel Xeon).", "r²SCAN relaxation in a fixed cell, 3 runs (18 k-points): from 47 s (64 atoms, 4 steps) to 57 s (63 atoms, 5 steps) on 16 vCPUs (AMD EPYC), summing to 2.6 min.", "r²SCAN single point, 8 runs: from 13 s (8 atoms, 1,152 k-points) to 2.7 min (63 atoms, 144 k-points) on 16 vCPUs (AMD EPYC), summing to 9.7 min.", "r²SCAN single point (8 atoms, 144 k-points): 8 s on 4 vCPUs (AMD EPYC).", "Together these used 3.4 vCPU-hours.", "Its runs, timed or not, include those on the perfect crystal, but not any shared ones behind its element's energy."]}}